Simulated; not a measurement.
{"title": "The binding of Ta–O pairs in Nb", "host": {"structure": "body-centred cubic", "space_group": "Im-3m (229)", "sites_in_the_supercell": 108, "its_shortest_side_Å": 14.0}, "method": "Plane-wave PAW DFT in VASP 6.6.1, at 0 K and with no zero-point energy, in one periodic supercell of the ideal crystal. The learned potential PET-MAD proposed starts, and r²SCAN relaxed them. PBEsol and RPBE are single points on those structures, scaled to each one's own volume, and might themselves prefer others. All three share r²SCAN's corrections for a denser k-mesh and for elastic images. Relaxations were at a fixed lattice, at 420 eV on a 2×2×2 Γ-centred mesh. The pairs' began shaken, and any symmetry that they nearly ended with was then made exact. The guests' values are from final single points at 500 eV, on a 3×3×3 Γ-centred mesh, with Gaussian smearing of 0.2 eV extrapolated to none. The denser mesh is 5×5×5 Γ-centred, with r²SCAN's density held, so VASP warns of its stress and forces, which aren't used. The potential relaxed 37 placings of the pair, and r²SCAN 4 of those: the nearest few, and the potential's lowest. So a lower form, or a bound one further apart, can have been missed. Sites are compared without the correction for images, with a replaced atom going to the bulk. Alone, Ta was first relaxed without spin, and then given a starting moment in the final point. No lone moment over 0.15 μB lasted, and the pairs ran without spin. A run with spin began with a few cycles of PBEsol+U, which aren't meant to converge, so that its moments started full. No value has a U.", "definitions": "A binding energy is the total energy of the two lone guests' cells, less that of the pair's cell and the perfect one, so it's positive where they attract. It's corrected for each cell's elastic energy with its periodic images, by point dipoles in an anisotropic continuum, from r²SCAN's stresses and stiffness in all three methods. Each guest is on the site that r²SCAN found lowest for it alone, of those listed as tried, and may shift in a pair. Only the lowest place of each sort is given, and another, such as a second kind of void, can lie within 0.03 eV. The host lacks only the atoms that the guests replace. No further vacancy, antisite or third guest takes part, and nothing precipitates, though any of those may lie far lower. Spins are collinear, with no spin–orbit coupling. A relaxation volume is that by which the free crystal would swell, and a moment is that in the atom's own sphere. A guest's neighbours are the host's atoms up to 0.35 Å beyond its nearest. A lone guest's offset of under 0.1 Å from its site may only be left from a shaken start.", "lab_check": "Pairs of a substitutional and an interstitial guest missed our mark against measurements. For O with Ti, V and Ta in Nb, r²SCAN binds too weakly by 0.19, 0.14 and 0.24 eV (27, 25 and 80%), so its mean error is 37% of their mean binding, where the mark was 30%. The signs and the order are right. Those measurements (Lauf and Altstetter, Acta Metall. 27, 1979) rest on a model of trapping in alloys of a few per cent. No other host, and no interstitial but O, was checked.", "known_errors": "The cell's size is probably the largest error. Going from 108 to 256 atoms moved r²SCAN's binding energy of the closest pair by 0.004 eV (2%) for Al–Al in Cu and 0.005 (10%) for Cu–Cu in Al, but by 0.08 (48%) for Ti–O in Al, whose greatest fell by 0.06 (60%). So one of under about 0.1 eV may be the cell's, even where the methods agree. Relaxing at the coarser settings can leave 0.02 eV, which is 20% of a weak binding of 0.1 eV. In five cases, denser meshes moved r²SCAN's by up to 0.024 eV (at most 14% of a case's largest), and the other two methods', with the shared correction, by up to 0.04 (at most 42%). In two, a higher cutoff with harder datasets moved them by up to 0.008 eV (5%). Those tests moved a lone guest's relaxation volume by up to 1.3 Å³ (20%). A harder search with the same potential, from another seed, found no lower pair in 6 of 6 cases. All these tests were in Al or Cu, but for one of the self-consistent mesh in Mo. Halving the smearing moves a binding energy by 0.005 eV on average (5% of a weak one), and by up to 0.025. No second code has repeated these values.", "host's_volume_per_atom_Å³": {"r²SCAN": 17.99, "PBEsol": 17.48, "RPBE": 18.41}, "lone_guests_in_r²SCAN": {"Ta": {"site": "in place of Nb", "neighbours_Å": "8 Nb at 2.87", "off_its_site_Å": 0.0, "Bader_charge": -0.15, "moment_μB": 0.0, "relaxation_volume_Å³": 0.1, "principal_elastic_dipoles_eV": [0.2, 0.2, 0.2]}, "O": {"site": "between the sites", "other_sites_tried_eV_above_it": {"off-centre in a vacancy of Nb": 2.06}, "neighbours_Å": "2 Nb at 2.05, 4 Nb at 2.26", "Bader_charge": -1.38, "relaxation_volume_Å³": 6.9, "principal_elastic_dipoles_eV": [5.2, 5.2, 12.2]}}, "pairs": [{"distance_Å": 2.04, "binding_energy_eV": {"r²SCAN": -0.03, "PBEsol": -0.036, "RPBE": -0.034}, "of_which_the_corrections_eV": {"for_images": 0.001, "to_the_densest_mesh": 0.0}, "r²SCAN": {"shared_neighbours": 4, "change_in_relaxation_volume_Å³": 0.1, "host's_largest_move_Å": 0.4, "Ta": {"neighbours_Å": "4 Nb at 2.74, 1 Nb at 3.02, 4 Nb at 3.05", "off_its_site_Å": 0.39, "Bader_charge": 0.04}, "O": {"neighbours_Å": "1 Nb at 2.06, 4 Nb at 2.27", "Bader_charge": -1.38}}}, {"distance_Å": 2.24, "binding_energy_eV": {"r²SCAN": -0.077, "PBEsol": -0.063, "RPBE": -0.069}, "of_which_the_corrections_eV": {"for_images": -0.003, "to_the_densest_mesh": 0.0}, "r²SCAN": {"shared_neighbours": 4, "change_in_relaxation_volume_Å³": -0.2, "host's_largest_move_Å": 0.41, "Ta": {"neighbours_Å": "4 Nb at 2.88, 2 Nb at 2.92, 2 Nb at 3.05, 2 Nb at 3.19", "off_its_site_Å": 0.08, "Bader_charge": 0.07}, "O": {"neighbours_Å": "2 Nb at 2.06, 2 Nb at 2.26, 1 Nb at 2.27", "Bader_charge": -1.38}}}, {"distance_Å": 3.69, "binding_energy_eV": {"r²SCAN": 0.003, "PBEsol": 0.003, "RPBE": 0.0}, "of_which_the_corrections_eV": {"for_images": -0.004, "to_the_densest_mesh": 0.002}, "r²SCAN": {"shared_neighbours": 2, "change_in_relaxation_volume_Å³": -0.1, "host's_largest_move_Å": 0.4, "Ta": {"neighbours_Å": "2 Nb at 2.85, 2 Nb at 2.87, 2 Nb at 2.88, 2 Nb at 2.89", "off_its_site_Å": 0.04, "Bader_charge": -0.12}, "O": {"neighbours_Å": "1 Nb at 2.05, 1 Nb at 2.06, 4 Nb at 2.26", "Bader_charge": -1.38}}}, {"distance_Å": 5.07, "binding_energy_eV": {"r²SCAN": 0.059, "PBEsol": 0.051, "RPBE": 0.052}, "of_which_the_corrections_eV": {"for_images": 0.004, "to_the_densest_mesh": 0.002}, "r²SCAN": {"shared_neighbours": 1, "change_in_relaxation_volume_Å³": -0.1, "host's_largest_move_Å": 0.4, "Ta": {"neighbours_Å": "4 Nb at 2.85, 4 Nb at 2.91, 1 Nb at 3.02, 1 Nb at 3.18", "off_its_site_Å": 0.12, "Bader_charge": -0.12}, "O": {"neighbours_Å": "2 Nb at 2.05, 4 Nb at 2.26", "Bader_charge": -1.38}}}], "greatest_binding_energy_of_these_eV": {"r²SCAN": 0.059, "PBEsol": 0.051, "RPBE": 0.052}, "the_methods'_agreement": {"the_closest_form": "repels in r²SCAN, PBEsol and RPBE", "each_method's_lowest_form": "attracts in r²SCAN, PBEsol and RPBE", "methods_that_prefer_another_form_than_r²SCAN's_by_over_0.02_eV": "none"}, "pairing_constant": {"about": "The number of pairs over the product of the lone guests' numbers, all three counted per host atom, in a dilute solution at equilibrium. It's summed over the listed forms that bind, each by its number of orientations, and has no vibrational or magnetic entropy, so it's good only to an order of magnitude at best. It's less sure where a lone guest rattles on its site, as F does in Cu, whose 24 orientations could as well count as one. The guests may not move fast enough to reach it.", "log10_at_100_°C": {"r²SCAN": 1.3, "PBEsol": 1.3, "RPBE": 1.0}, "log10_at_400_°C": {"r²SCAN": 1.1, "PBEsol": 1.1, "RPBE": 0.7}}, "atoms_near_r²SCAN's_lowest_pair_Å": "Ta 0.00 0.00 0.00; O 5.07 0.00 0.00; Nb 7.12 0.00 0.00; Nb 3.02 0.00 0.00; Nb 5.07 -1.60 1.60; Nb 5.07 1.60 -1.60; Nb 5.07 1.60 1.60; Nb 5.07 -1.60 -1.60; Nb -1.60 1.67 1.67; Nb -1.60 -1.67 -1.67; Nb -1.60 1.67 -1.67; Nb -1.60 -1.67 1.67; Nb 1.68 1.68 -1.68; Nb 1.68 -1.68 1.68; Nb 1.68 1.68 1.68; Nb 1.68 -1.68 -1.68; Nb -3.18 0.00 0.00; Nb 0.07 3.29 0.00; Nb 0.07 0.00 3.29; Nb 0.07 0.00 -3.29; Nb 0.07 -3.29 0.00", "run_times": ["a reference's energy against its size, by r²SCAN in VASP (1 atoms): 75 s on 32 vCPUs (AMD EPYC).", "a reference's energy against its size, by PBEsol in VASP (1 atoms): 38 s on 32 vCPUs (AMD EPYC).", "a reference's energy against its size, by RPBE in VASP (1 atoms): 51 s on 32 vCPUs (AMD EPYC).", "a relaxation by r²SCAN at the quick settings, in VASP, 10 runs (108 to 109 atoms): 2,943 to 12,320 s each on 32 vCPUs (AMD EPYC, Intel Xeon).", "the strained host, for its stiffness, by r²SCAN in VASP, 6 runs (1 atoms): 277 to 505 s each on 32 vCPUs (AMD EPYC, Intel Xeon).", "tests of the perfect cell for a distortion and a moment, by r²SCAN in VASP (108 atoms): 21,090 s on 32 vCPUs (Intel Xeon).", "a single point by r²SCAN at the final settings, and on a denser mesh with its density held, in VASP, 8 runs (108 to 109 atoms): 9,811 to 25,453 s each on 32 vCPUs (AMD EPYC, Intel Xeon).", "a search with the learned potential PET-MAD, 6 runs: 24 to 89 s each on 8 vCPUs (AMD EPYC, Intel Xeon).", "a single point by PBEsol at the final settings, in VASP, 7 runs (108 to 109 atoms): 1,097 to 2,620 s each on 32 vCPUs (AMD EPYC, Intel Xeon).", "a single point by RPBE at the final settings, in VASP, 7 runs (108 to 109 atoms): 1,619 to 3,678 s each on 32 vCPUs (AMD EPYC, Intel Xeon)."]}